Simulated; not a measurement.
{"property": "capture of carriers at a defect's level", "host": "crystalline InGaZnO₄, with Ga and Zn ordered in rows", "formula": "InGaZnO4", "space_group": "P2/m", "defect": "N on a site of O next to Si on a site of Ga", "symbol": "N_O–Si_Ga", "level": "(+1/0)", "lies_on": "site 3 of O's 4 kinds (2 Ga and 2 Zn at a mean 2.03 Å in the crystal)", "series": ["Capture at the levels of N_O–Si_Ga in crystalline InGaZnO₄, with Ga and Zn ordered in rows", "Capture at the (+1/0) level of N_O in crystalline InGaZnO₄, with Ga and Zn ordered in rows, alone and with a neighbouring defect", "Capture at the (+1/0) level of Si_Ga in crystalline InGaZnO₄, with Ga and Zn ordered in rows, alone and with a neighbouring defect"], "method": "Every value is calculated by DFT, and not measured, in our plane-wave PAW DFT code. Each is under its method's name: the screened hybrid HSE06; DD-r²SCAN, which is r²SCAN with a share of 1/ε∞ = 0.247 of unscreened exact exchange; the middle-range hybrid HISS; or plain r²SCAN, whose gap is too narrow. The cell has 168 sites, on r²SCAN's lattice, with one mean-value k-point and smooth cutoffs centred on 510 eV (HSE06 and HISS) and 540 eV (DD-r²SCAN and r²SCAN). Each charge's start came from a search of many sites, shapes and spins in r²SCAN and HSE06, on an earlier build. HSE06 relaxed those starts. To find two states that a downhill path joins, one charge's structure is then given the other charge and relaxed. Each method relaxed both states at those spins, and followed each along the line through the minima, with closed shells kept unpolarised. Lower electronic states were searched for at both minima's structures, and not at the other points. The points take a looser SCF tolerance than the default, which moved a test's energy by under 0.2 meV. Where the carrier leaves its orbital on the defect, the difference of the two curves is extended as a straight line. Levels have Kumagai and Oba's correction (Phys. Rev. B 89, 195205), and count from that method's own band edges. The ions beyond the cell are added, as a second vibration that a point charge displaces, to the relaxation energies, Huang–Rhys factors, light, barriers and cross-sections. Cross-sections follow Alkauskas, Yan and Van de Walle (Phys. Rev. B 90, 075202), on each method's anharmonic curves. All take HSE06's electron–phonon coupling with the bands within 26 meV of the edge, uncorrected for the cell's charge, and a point charge's Sommerfeld factor at HSE06's harmonic mean mass. That analysis is by our own code. There is no spin–orbit coupling, dispersion term, vibrational entropy or narrowing of the gap by vibrations.", "lab_check": {"result": "This kind missed most of the marks that were set before it was compared with measurements. Only its levels passed. The figures are HSE06's, mostly for Si, Ge and GaN, and no gate oxide or silicon nitride was checked.", "levels": "Passed in HSE06 and DD-r²SCAN, and missed in the other two. 55 of 57 were found, and missed by 0.13 eV on average (10% of the gap), and by up to 0.67. DD-r²SCAN's missed by 0.13, HISS's by 0.18 and r²SCAN's by 0.28. Differences within a host missed by 0.14 eV, which is 90% of their mean size, though those over 0.2 eV had the right sign in 93% of pairs. The only three in oxides (Ga₂O₃ and ZnO) were all about 0.4 eV too shallow (34 to 71% of their depth). HSE06's gaps of GaN and AlN are 8% too narrow, and the other hybrids' 5 to 16% too wide. Oxides' gaps may be further off.", "relaxation_energies": "Missed. 20 were too large by 0.17 eV on average (53% of the measured mean), as an offset and not a factor, and the other hybrids' were larger still. In GaN about 0.07 eV of that comes from how the measured ones are defined. Changes within a host were good to 28%, and those over 0.1 eV had the right sign in 96% of pairs. Ten phonon energies were 37% too low, largely as they leave out the ions beyond the cell.", "light": "Missed. All 16 energies were too low, by 0.45 eV on average (17%; DD-r²SCAN's missed by 12% and HISS's by 11%) and by up to 1.3 in ZnO, though changes over 0.2 eV within a host all had the right sign. Ten widths in GaN were within 11% on average, but their order was unreliable.", "cross_sections": "Missed badly. 30 of 44 got a value. The 16 that release under three times their relaxation energy were off by a median factor of 10, and by up to 10⁵. The other 14 were off by a median factor of about 6,000, and by up to 10¹⁰ or more, nearly all too low, as were all 7 at attractive centres.", "barriers": "Missed. The cross-sections' own had a value for only 11, which missed by 0.02 eV on average, or as much as their size. Of the 16 classical barriers on the curves, 8 were under 0.1 eV, and the rest were 0.12 to 2.3 eV. So a high barrier or a small cross-section here doesn't show that the real capture is slow."}, "known_error": "A random sample, of 69 levels of 25 defects, was repeated in HSE06 in a cell about twice as large, at one k-point. In gaps over 2 eV the levels moved by 0.3% of the gap on average, the relaxation energies by 1.5% of their mean and the barriers by 5% of theirs. In narrower gaps those were 1.3%, 7% and 27%, the last mostly in a few cases. Cross-sections typically moved under twofold, but at worst by over 10⁵ (in Ge). By the later, fuller set of those repeats, about one in nine distances between the minima, and one in seven Huang–Rhys factors, moved by 10% or more. Searching 26 crossings in all coordinates changed their barriers by about 20% of their mean, and lowered 5 by over 0.1 eV. In a small cell, VASP's HSE06 repeated 172 sums of the two relaxation energies to 0.3% of their mean in the wider gaps, and to 0.5% in the narrower. In one more it ended in another electronic state, and was 55% higher. A barrier that rests on an extended curve is rough. Searching 61 defects again, with three times the random moves, found a lower state at 7 of their 183 stable charges (4%).", "definitions": "Q is the mass-weighted distance along the straight line from the higher charge's minimum (x = 0) to the lower's (x = 1). A charge's relaxation energy is its energy at the other's structure above its own minimum. Its phonon energy is from the cell's curvature along Q about that minimum, and its Huang–Rhys factor counts the phonons in its relaxation. A barrier on the curves is the least classical energy at which the two states meet, with the carrier at its band's edge. Tunnelling or a crossing off the line can make a real activation energy far lower, and a repulsive centre's field adds to it. Marcus's is (released − λ)²/4λ, for the mean relaxation energy λ, where the two are within twofold. A capture is inverted if it releases more than the final charge's relaxation energy. Light's energies are vertical ones, between the level and that band's edge. They're given where they lie in the gap and both charges keep the carrier on the defect, and don't show that it glows. A width is at half height, for a Gaussian. It takes one vibration along the line for all those in the cell, and so is narrower than they would give wherever soft and stiff ones both take part. A cross-section is for direct capture by many phonons alone, into one final structure, and is the coefficient over √(3kT/m), with the density-of-states mass. It leaves out capture through excited or hydrogen-like states, other vibrations, Auger capture and light, so a real one can be far larger. The carrier is taken to be in its band, though many oxides trap holes by themselves. A host's atom between the sites, with an empty site beside it, has sometimes just swung aside by about 1 Å, with its bonds whole. A small v is a vacancy.", "band_gap_eV": {"HSE06": 3.02, "DD-r²SCAN": 4.08, "HISS": 4.04, "r²SCAN": 1.79}, "level_above_valence_band_eV": {"HSE06": 1.52, "DD-r²SCAN": 2.21, "HISS": 2.16, "r²SCAN": 0.68}, "distance_between_the_minima_u½Å": {"HSE06": 4.03, "DD-r²SCAN": 3.97, "HISS": 3.9, "r²SCAN": 3.96}, "longest_move_of_an_atom_Å": {"HSE06": 0.4, "DD-r²SCAN": 0.34, "HISS": 0.32, "r²SCAN": 0.4}, "part_of_each_relaxation_energy_from_ions_beyond_the_cell_eV": 0.26, "states": [{"charge": 1, "net_spin_μB": 1, "structure_in_HSE06": "One N lies on a 4-fold site of O, with 1 Si at 1.76 Å, 1 Ga at 1.99 Å and 1 Zn at 2.04 Å. One Si lies on a 5-fold site of Ga, with 3 O at 1.64 to 1.68 Å and 1 N at 1.76 Å. Those two atoms are 1.76 Å apart.", "relaxation_energy_eV": {"HSE06": 1.12, "DD-r²SCAN": 1.26, "HISS": 1.34, "r²SCAN": 0.8}, "phonon_energy_meV": {"HSE06": 23, "DD-r²SCAN": 25, "HISS": 26, "r²SCAN": 20}, "Huang_Rhys_factor": {"HSE06": 40.0, "DD-r²SCAN": 44.0, "HISS": 46.0, "r²SCAN": 30.0}}, {"charge": 0, "net_spin_μB": 0, "structure_in_HSE06": "One N lies on a 4-fold site of O, with 1 Si at 1.70 Å, 1 Ga at 1.93 Å and 2 Zn at 1.99 to 2.18 Å. One Si lies on a 5-fold site of Ga, with 3 O at 1.65 to 1.69 Å and 1 N at 1.70 Å. Those two atoms are 1.70 Å apart.", "relaxation_energy_eV": {"HSE06": 1.25, "DD-r²SCAN": 1.32, "HISS": 1.37, "r²SCAN": 1.08}, "phonon_energy_meV": {"HSE06": 24, "DD-r²SCAN": 25, "HISS": 26, "r²SCAN": 22}, "Huang_Rhys_factor": {"HSE06": 45.0, "DD-r²SCAN": 46.0, "HISS": 46.0, "r²SCAN": 41.0}}], "electron_capture": {"reaction": "N_O–Si_Ga(+1) + e⁻ → N_O–Si_Ga(0)", "centre": "attractive", "energy_released_eV": {"HSE06": 1.5, "DD-r²SCAN": 1.87, "HISS": 1.89, "r²SCAN": 1.11}, "barrier_on_the_curves_eV": {"HSE06": 0.01, "DD-r²SCAN": 0.07, "HISS": 0.06, "r²SCAN": 0.0}, "Marcus's_barrier_eV": {"HSE06": 0.02, "DD-r²SCAN": 0.07, "HISS": 0.05, "r²SCAN": 0.01}, "emitted_light_eV": {"HSE06": 0.24, "DD-r²SCAN": 0.55, "HISS": 0.52}, "absorbed_light_that_frees_the_carrier_eV": {"HSE06": 2.62, "DD-r²SCAN": 3.13, "HISS": 3.23}, "direct_multiphonon_cross_section_at_300_K_cm²": {"HSE06": 1.3e-14, "DD-r²SCAN": 2.7e-15, "HISS": 3.3e-15, "r²SCAN": 1.7e-14}, "its_range_among_the_hybrids_in_decades": 0.7, "in_HSE06": {"coupling_eV_per_u½Å": 0.011, "coupling_taken_at": "N_O–Si_Ga(0)", "Sommerfeld_factor_at_300_K": 6.9, "coefficient_at_300_K_cm³_per_s": 2.9e-07, "cross_section_cm²": {"150 K": 2.3e-14, "450 K": 8.3e-15}, "its_activation_energy_near_300_K_eV": -0.03}}, "hole_capture": {"reaction": "N_O–Si_Ga(0) + h⁺ → N_O–Si_Ga(+1)", "centre": "neutral", "energy_released_eV": {"HSE06": 1.52, "DD-r²SCAN": 2.21, "HISS": 2.16, "r²SCAN": 0.68}, "barrier_on_the_curves_eV": {"HSE06": 0.06, "r²SCAN": 0.01}, "Marcus's_barrier_eV": {"HSE06": 0.02, "DD-r²SCAN": 0.16, "HISS": 0.12, "r²SCAN": 0.02}, "emitted_light_eV": {"HSE06": 0.4, "DD-r²SCAN": 0.95, "HISS": 0.82}, "its_width_at_0_K_eV": {"DD-r²SCAN": 0.45, "HISS": 0.47}, "absorbed_light_that_frees_the_carrier_eV": {"HSE06": 2.78, "DD-r²SCAN": 3.53, "HISS": 3.52, "r²SCAN": 1.76}, "doubts_on_the_cross_section": "A value over 2.1e-14 cm² passes what s-wave scattering allows at 300 K, so it only shows that the capture is very fast.", "direct_multiphonon_cross_section_at_300_K_cm²": {"HSE06": 6.8e-15, "DD-r²SCAN": 2.1e-17, "HISS": 2.3e-16, "r²SCAN": 2.9e-14}, "its_range_among_the_hybrids_in_decades": 2.5, "in_HSE06": {"coupling_eV_per_u½Å": 0.021, "coupling_taken_at": "N_O–Si_Ga(+1)", "Sommerfeld_factor_at_300_K": 1.0, "coefficient_at_300_K_cm³_per_s": 5.5e-08, "cross_section_cm²": {"150 K": 6.3e-15, "450 K": 7.5e-15}, "its_activation_energy_near_300_K_eV": 0.01}}, "agreement_between_methods": {"the_level_lies": {"in the gap's upper half": "HSE06, DD-r²SCAN and HISS", "in the gap's lower half": "r²SCAN"}, "the_lower_barrier_on_the_curves_is": {"neither, within 0.05 eV or both too high": "HSE06 and r²SCAN", "the electron's": "DD-r²SCAN and HISS"}, "the_electron's_capture_is": {"inverted": "HSE06, DD-r²SCAN, HISS and r²SCAN"}, "the_hole's_capture_is": {"inverted": "HSE06, DD-r²SCAN and HISS", "not inverted": "r²SCAN"}, "range_of_λ_among_the_hybrids_as_percent_of_its_mean": 13}, "atoms_in_HSE06": {"orbital_that_takes_the_carrier": "By Löwdin's projections at x = 0.5 and one k-point, which can make like atoms differ, it has 67% on N1 (mostly p) and 7% on O4 (mostly p), and 1% on the half of the atoms that is furthest from the defect.", "bonds_and_near_distances_that_change_most_Å_from_+1_to_0": ["Zn2–N1 2.590 → 2.182", "Zn2–O6 1.945 → 2.107", "Ga1–O5 2.147 → 2.224", "In1–O7 2.209 → 2.270", "Ga1–N1 1.987 → 1.926", "N1–Si1 1.762 → 1.704"], "columns": "atom | place at x = 0, in Å from the defect's middle | move to x = 1, in Å | moments at x = 0 and 1, in μB | Bader charges likewise", "nearest_atoms": ["N1 | -0.01 0.86 0.17 | 0.01 0.00 0.16 | 0.72 0.00 | -1.43 -1.94", "Si1 | 0.01 -0.86 -0.17 | 0.01 0.11 -0.03 | 0.04 0.00 | 3.25 3.24", "O1 | -1.39 -1.66 0.16 | 0.04 0.05 0.05 | 0.00 0.00 | -1.54 -1.54", "O2 | 1.41 -1.70 0.18 | -0.02 0.05 0.03 | 0.00 0.00 | -1.53 -1.52", "O3 | 0.04 -0.78 -1.85 | 0.00 -0.01 -0.03 | 0.04 0.00 | -1.50 -1.52", "Ga1 | -1.63 2.01 0.06 | 0.07 -0.05 0.01 | 0.01 0.00 | 1.95 1.92", "Zn1 | 1.67 2.02 0.01 | -0.05 -0.04 -0.01 | 0.02 0.00 | 1.33 1.30", "O4 | -0.03 -0.78 2.27 | 0.01 -0.12 0.38 | 0.06 0.00 | -1.31 -1.34", "Zn2 | 0.07 1.11 2.74 | -0.01 -0.07 -0.24 | 0.02 0.00 | 1.34 1.34", "O5 | -1.60 2.00 2.21 | -0.06 0.03 0.09 | 0.02 0.00 | -1.33 -1.34", "O6 | 0.08 1.13 4.69 | 0.00 0.03 -0.08 | 0.00 0.00 | -1.31 -1.30", "In1 | 0.06 -0.78 5.71 | -0.01 0.01 -0.17 | 0.00 0.00 | 1.98 1.98", "O7 | 1.74 0.19 6.78 | -0.02 0.00 -0.03 | 0.00 0.00 | -1.33 -1.33"]}, "curves_in_HSE06": {"columns": "x | Q in u½Å | the cell's energy in eV above its own minimum, of N_O–Si_Ga(+1) | of N_O–Si_Ga(0). Brackets mark a point that the curve leaves out, as one charge's electrons are changing their state there or before it, and a dash one that wasn't obtained.", "points": ["-1.40 | -5.64 | 2.611 | (5.463)", "-1.05 | -4.24 | 1.415 | (4.057)", "-0.71 | -2.88 | 0.621 | 2.871", "-0.38 | -1.53 | 0.164 | 1.868", "0.00 | 0.00 | 0.000 | 0.993", "0.25 | 1.01 | 0.063 | 0.567", "0.50 | 2.02 | 0.239 | 0.258", "0.75 | 3.03 | 0.510 | 0.067", "1.00 | 4.03 | 0.858 | 0.000", "1.37 | 5.51 | 1.481 | 0.163", "1.69 | 6.81 | (2.159) | 0.641", "1.98 | 7.99 | – | 1.455", "2.25 | 9.07 | – | 2.674"]}, "host_crystal": {"primitive_cell_Å": ["6.6346 0.0248 0.0275", "-1.6479 2.8543 0.0000", "1.6985 0.9806 8.6074"], "supercell_matrix": [[-2, -3, 1], [0, 3, -1], [-1, -3, -1]], "nearest_image_Å": 13.2, "means_over_directions_in_r²SCAN": {"optical_permittivity": 4.05, "static_permittivity": 11.9, "mean_longitudinal_optical_phonon_meV": 70}, "masses_of_one_band_and_valley_in_HSE06": {"electron": {"density_of_states": 0.25, "harmonic_mean": 0.25}, "hole": {"density_of_states": 2.1, "harmonic_mean": 1.7}}}, "run_times": ["HSE06 relaxation and search for lower electronic states in our DFT code, 3 runs (168 atoms): 27 to 34 s each on one H100.", "HSE06 in our DFT code: both charges' relaxations, the points of both curves, and the searches for lower electronic states (168 atoms): 242 s on one H100.", "HSE06 relaxation of the perfect supercell, and band edges in the primitive cell, in our DFT code (168 atoms): 20 s on one H200.", "HSE06 electron–phonon couplings with the band edges in our DFT code (168 atoms): 177 s on one H100.", "DD-r²SCAN in our DFT code: both charges' relaxations, the points of both curves, and the searches for lower electronic states (168 atoms): 256 s on one H100.", "DD-r²SCAN relaxation of the perfect supercell, and band edges in the primitive cell, in our DFT code (168 atoms): 27 s on one H200.", "HISS in our DFT code: both charges' relaxations, the points of both curves, and the searches for lower electronic states (168 atoms): 320 s on one H100.", "HISS relaxation of the perfect supercell, and band edges in the primitive cell, in our DFT code (168 atoms): 41 s on one H200.", "r²SCAN in our DFT code: both charges' relaxations, the points of both curves, and the searches for lower electronic states (168 atoms): 1,147 s on 32 vCPUs (AMD EPYC 9755).", "r²SCAN relaxation of the perfect supercell, and band edges in the primitive cell, in our DFT code (168 atoms): 18 s on 32 vCPUs (AMD EPYC)."]}